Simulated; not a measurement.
{"formula": "Hf2VAl", "space_group": "P4/mmm", "property": "magnetocrystalline anisotropy and orbital moments", "method": {"name": "r²SCAN with spin–orbit coupling, in the projected form, by second variation, summed by tetrahedra", "program": "dft", "known_error": "On 20 ferromagnetic metals in our tests, given their measured structures and orders, it had the measured easy direction for 16 and the anisotropy constant within a factor of two for 10, but another order can reverse its sign. r²SCAN has no unique form for spins that can tilt. On 60 random magnets with small cells, in the DFT code but with smearing, older PAW data and coarser k-meshes, the spin–orbit part in its multicollinear form, which we trust less, differed from the projected form's by a median of 21%, and had the other sign for 6. In the projected form, second variation came within 10% of self-consistent runs for 56 of the 58 of those that had both."}, "notes": ["The anisotropy field is 2K/M, the magnetic hardness is √(K/μ₀M²), and the bound on the energy product is for a coercivity as large as that field.", "With so heavy an element, second variation can be a third off a self-consistent result.", "The anisotropy is for 0 K, and includes the dipolar energy. We haven't tested the orbital moments against measurements.", "The remaining notes are on the crystal's structure and ground state.", "r²SCAN can give a metal moments that are too large, or that the real one lacks, and can choose the wrong order."], "structure": {"cell": {"a": 3.378, "c": 6.508}, "sites": [["Hf", "2g", 0, 0, 0.2425], ["V", "1c", 0.5, 0.5, 0], ["Al", "1d", 0.5, 0.5, 0.5]], "relaxed_in": "r²SCAN", "starting_structure": "a calculated one from the Alexandria database"}, "values": {"anisotropy_constant_MJ_per_m3": 5.93, "anisotropy_energy_meV_per_magnetic_atom": 2.7, "easy_axis": "c", "direction_is_clear_of_the_k_point_error": true, "anisotropy_field_T": 52, "magnetic_hardness_parameter": 9.5, "bound_on_the_energy_product_kJ_per_m3": 16, "spin_magnetisation_T": 0.29, "orbital_moments_μB": {"spins along c": {"Hf": -0.034, "V": -0.14, "Al": 0.0}, "spins along a": {"Hf": -0.03, "V": -0.095, "Al": 0.003}}}, "ground_state": {"method": "r²SCAN", "program": "dft", "energy_above_hull_meV_per_atom": 25, "magnetic_order": "ferromagnetic"}, "notes_on_the_results": {"notes": ["Spin–orbit coupling is added to the collinear state by second variation. In r²SCAN the spin moments within atomic spheres are Hf −0.05, V 1.82 μB.", "The easy axis is c. Spins at right angles to it, along a, cost 2.75 meV per magnetic atom more, so K = 5.93 MJ/m³, to within about 0.27 from the k-points and how they are summed.", "In meV per magnetic atom, the energy along a less that along c is made of +2.72 from spin–orbit coupling in second variation with smearing, +0.05 from removing the smearing and −0.02 from the dipolar fields between the atoms (without a sample's shape). Half the change in each element's spin–orbit energy is Hf +3.23, V −0.20, Al +0.00. That splits what two elements cause together equally between them, and would add up to the first part if second order were exact.", "Orbital moments are means over a site's atoms, projected on orthogonalised (Löwdin) atomic orbitals, in second variation, and positive where parallel to the atom's spin.", "The dipolar part is summed over the spin density of the run without spin–orbit coupling. It leaves out each atom's field on itself, taking an atom to be all the points that lie nearest to it.", "In its projected form, r²SCAN sees the spin density only along the direction that is being tested, so a tilt of the spins away from that direction has no exchange field.", "The finest k-mesh has 3,888 points. The directions' energies are summed on it by tetrahedra, which have no smearing but converge more slowly with the k-mesh. The density, the spin and orbital moments and the elements' shares have a Gaussian smearing of 0.1 eV. The PAW data and the cutoff, of 429 eV, are the defaults of the DFT code."]}, "run_times": {"this_property": ["r²SCAN single point (4 atoms, 486 k-points, spin-polarised): 9 s on 4 vCPUs (Intel Xeon).", "NumPy and SciPy, dipolar sum over the spin density: 1 s on 4 vCPUs (Intel Xeon).", "r²SCAN single point with force-theorem magnetic anisotropy, continued from the converged state (4 atoms, 486 k-points, 3,888-point k-mesh for the non-self-consistent bands, spin-polarised): 63 s on 4 vCPUs (Intel Xeon).", "Together these used 4.9 vCPU-minutes."]}}